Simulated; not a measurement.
{"formula": "Ca6AuIn2", "space_group": "P4_2/mnm", "property": "plasma frequency and Fermi velocity", "method": {"name": "r²SCAN", "program": "The DFT code and BoltzTraP2 26.3.1", "known_error": "In our tests on 28 metals, its plasma frequencies missed the measured ones by 13% in the median and were mostly too high, most of all in the magnets Fe and FeSn, at 1.7 and 2.6 times the measured."}, "notes": ["BoltzTraP2 interpolated the bands from 117 irreducible k-points. The sums over the Fermi surface are at 300 K, without spin–orbit coupling. The plasma frequency is Drude's, unscreened. All electrons are taken to have one mean free path λ, which isn't calculated. Correlations that make electrons heavier are left out."], "structure": {"cell": {"a": 10.226, "c": 5.359}, "sites": [["Ca", "4f", 0.384, 0.384, 0], ["Ca", "8i", 0.0349, 0.2983, 0], ["Au", "2a", 0, 0, 0], ["In", "4g", 0.2865, 0.7135, 0]], "relaxed_in": "r²SCAN", "starting_structure": "a calculated one from the Alexandria database"}, "values": {"plasma_frequency_eV": 1.72, "rms_fermi_velocity_1e5_m_per_s": 3.38, "resistivity_times_mean_free_path_1e-16_ohm_m2": 59.4, "lowest_plasma_frequency_eV": 1.26, "highest_plasma_frequency_eV": 1.91, "resistivity_times_mean_free_path_along_best_axis_1e-16_ohm_m2": 50.9, "resistivity_times_mean_free_path_along_worst_axis_1e-16_ohm_m2": 89.3}, "ground_state": {"method": "r²SCAN", "program": "dft", "energy_above_hull_meV_per_atom": 17, "magnetic_order": "none"}, "notes_on_the_results": {"notes": ["The plasma frequency is 1.91 eV in the ab plane and 1.26 along c, with a root mean square of 1.72. On their own k-mesh, these sums have 0.31 states per eV and atom at the Fermi level.", "The resistivity times λ is 50.9 × 10⁻¹⁶ Ω m² in the ab plane and 89.3 along c, with a harmonic mean of 59.4."]}, "run_times": {"this_property": ["r²SCAN single point with band energies, 5 runs (18 atoms, 80 k-points): from 13 s (bands at 27 k-points) to 50 s (bands at 320 k-points) on 16 vCPUs (AMD EPYC), summing to 2.6 min.", "BoltzTraP2, band interpolation and Boltzmann transport, 3 runs (18 atoms, 8 bands): from 3 s (27 irreducible k-points) to 3 s (117 irreducible k-points) on 4 vCPUs (AMD EPYC), summing to 9 s.", "Together these used 43 vCPU-minutes."]}}